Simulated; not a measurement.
{"formula": "Mg2GeO4", "space_group": "Pnma", "property": "point defect", "of": {"defect": "Sb on Ge's site"}, "method": {"name": "DD-RSH-CAM supercell at one k-point, with the atoms held where r²SCAN left them after a search in PBEsol, and corrected for its size", "program": "VASP 6.6.1, with our DFT code for the band gap and the permittivities, and pydefect 0.10.1 for the correction", "known_error": "Seventeen donors' levels were 0.19 eV from measured ones on average, but the six deeper than 0.1 eV were 0.4 off and the worst 1.7."}, "notes": ["Charges from +1 to −1 were calculated, in a supercell of 112 atoms whose images lie 11.5 Å apart. There, at one mean-value k-point, away from Γ, VASP relaxed nine defect structures with PBEsol, and then, with r²SCAN, the best at each charge that the defect held. A relaxation stops, often at its first step in the second functional, once it is predicted to gain under 4 meV more in the first or 8 meV in the second, and that gain is counted. One that runs out of steps may have up to 50 meV left. The size correction (after Kumagai and Oba) uses a static permittivity of 7.4 to 7.7 by axis.", "Only the nearest neighbours are listed, so longer bonds may be left out.", "In our tests on nine oxides of Zn, Cd or main-group metals, DD-RSH-CAM's gap was always wider than the measured one, by 0.7 eV on average. So this gap may be too wide, and levels may lie nearer one edge or both than is given.", "The remaining notes are on the crystal's structure and ground state.", "A real form can lie above another if it is made at high pressure or temperature. DFT can also misrank two forms, as r²SCAN puts rutile above anatase, and hcp Co above bcc.", "The gap in r²SCAN is typically 20 to 30% too narrow, by our tests."], "caution": "Some of these results are doubtful; see the notes after them.", "structure": {"cell": {"a": 10.292, "b": 6.023, "c": 4.913}, "sites": [["Mg", "4a", 0, 0, 0], ["Mg", "4c", 0.2243, 0.25, 0.4928], ["Ge", "4c", 0.4053, 0.25, 0.9356], ["O", "4c", 0.06, 0.25, 0.7292], ["O", "4c", 0.4082, 0.25, 0.2883], ["O", "8d", 0.1647, 0.521, 0.2661]], "relaxed_in": "r²SCAN", "starting_structure": "a calculated one from the Materials Project"}, "values": {"host_band_gap_eV": 7.62, "stable_charges": [1, 0, -1], "transition_levels": [{"charges": "+1/0", "above_valence_band_eV": 5.35, "below_conduction_band_eV": 2.27}, {"charges": "0/-1", "above_valence_band_eV": 6.11, "below_conduction_band_eV": 1.51}]}, "ground_state": {"method": "r²SCAN", "program": "our DFT code", "energy_above_hull_meV_per_atom": 18, "magnetic_order": "none"}, "notes_on_the_results": {"notes": ["VASP then ran DD-RSH-CAM on three of the defect's structures and on the perfect cell, with the atoms held. Those are the states that were stable in r²SCAN or might become so, and the hybrid hasn't tested any other charge. The valence-band top is the perfect cell's highest level, moved by r²SCAN's step from its k-point to the true top, and the gap of 7.6 eV is DD-RSH-CAM's by our DFT code. DD-RSH-CAM's share of exact exchange falls from 100% at short range to 33% at long range, which is the inverse of the crystal's electronic permittivity, and is half way between at 0.3 Å.", "As the Fermi level rises through the gap, the defect's charge goes from +1 to 0, then −1. (+1/0) lies 5.35 eV above the valence-band top and 2.27 eV below the conduction-band bottom. (0/−1) lies 6.11 eV above the valence-band top and 1.51 eV below the conduction-band bottom.", "Counting from the valence-band top, the study from r²SCAN's energies, in HSE06's gap of 5.5 eV, has (+1/0) at 3.54 eV; (0/−1) at 4.36 eV. That puts (+1/0) 1.93 eV and (0/−1) 1.11 eV below HSE06's conduction-band bottom.", "At a charge of +1, it has 4 O at 1.86 to 1.91 Å, where Ge had 4 O at 1.73 to 1.79 Å. At a charge of 0, with one unpaired electron and 91% of the atoms' spin on one Sb and three O, it has 4 O at 1.96 to 1.99 Å, where Ge had 4 O at 1.73 to 1.79 Å, and lies 0.4 Å off the site. At a charge of −1, it has 4 O at 2.03 to 2.09 Å, where Ge had 4 O at 1.73 to 1.79 Å, and lies 0.6 Å off the site.", "At a charge of −1, DD-RSH-CAM leaves a force of 1.3 eV/Å, net of any in the perfect cell, on an atom, so that state might gain up to some tenths of an eV by relaxing.", "The remaining notes are on the crystal's structure and ground state.", "The crystal lies 18 meV per atom above another structure of this formula, a measured one (COD 9010486) in space group Fd-3m."]}, "run_times": {"this_property": ["Our DFT code, r²SCAN DFPT permittivity and Born charges with their ground state (28 atoms, 36 k-points, further k-points of its own for the field's response): 15 s on 16 vCPUs (AMD EPYC).", "Our DFT code, RPA@r²SCAN dielectric matrix at one q-point with its ground state (28 atoms, 2 k-points, 1,271 empty bands, 150 eV screening cutoff): 37 s on 16 vCPUs (AMD EPYC).", "Our DFT code, DD-RSH-CAM single point (28 atoms, 16 k-points): 63 s on 16 vCPUs (AMD EPYC).", "Our DFT code, r²SCAN single point (28 atoms, 36 k-points): 12 s on 4 vCPUs (AMD EPYC).", "Our DFT code, HSE06 single point (28 atoms, 16 k-points): 42 s on 16 vCPUs (AMD EPYC).", "Our DFT code, r²SCAN single point with band energies (28 atoms, 64 k-points, bands at 4 k-points): 22 s on 4 vCPUs (AMD EPYC).", "Our DFT code, r²SCAN DFPT Γ-point phonons, permittivity and Born charges with their ground state (28 atoms, 36 k-points, further k-points of its own for the field's response): 74 s on 16 vCPUs (AMD EPYC).", "pydefect, finite-size charge corrections, 10 runs: 2 to 3 s each on 4 vCPUs (AMD EPYC), summing to 26 s.", "Its runs, timed or not, include those on the perfect crystal, and the semilocal search for the defect's structures."]}}